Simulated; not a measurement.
{"formula": "(N2H5)(N5)", "space_group": "P2_1/c", "property": "spin–orbit splittings at the band edges", "method": {"name": "r²SCAN with spin–orbit coupling", "program": "dft", "known_error": "In our tests on 11 semiconductors with no atom heavier than tellurium, r²SCAN's split-off energies were typically 5% under the measured ones (in Carrier and Wei, arXiv:cond-mat/0403409), while its gaps are usually too narrow, and its spin splittings have had only one test against measurement (Sakano et al., arXiv:1205.3005)."}, "notes": ["The bands, and so the gap, were made self-consistent with spin–orbit coupling, with no atom moved.", "The crystal has an inversion, which with time reversal keeps every level twofold, so no band's spins are split.", "Coordinates of k are in the reciprocal axes of the conventional cell.", "The remaining notes are on the crystal's structure and ground state.", "In a crystal of molecules, the gap in r²SCAN+rVV10 was typically 35 to 45% narrower than by G₀W₀ in our tests."], "structure": {"cell": {"a": 6.45, "b": 11.869, "c": 5.315, "beta": 97.6}, "sites": [["N", "4e", 0.0295, 0.1598, 0.059], ["N", "4e", 0.0512, 0.1086, 0.8441], ["N", "4e", 0.1996, 0.1407, 0.2193], ["N", "4e", 0.2343, 0.0583, 0.8709], ["N", "4e", 0.2759, 0.6471, 0.0744], ["N", "4e", 0.3264, 0.0777, 0.1032], ["N", "4e", 0.409, 0.6571, 0.878], ["H", "4e", 0.1242, 0.6506, -0.0152], ["H", "4e", 0.3075, 0.7166, 0.1943], ["H", "4e", 0.2961, 0.5732, 0.1796], ["H", "4e", 0.3946, 0.5839, 0.7757], ["H", "4e", 0.4404, 0.1604, 0.5333]], "relaxed_in": "r²SCAN+rVV10", "starting_structure": "a measured one from the Crystallography Open Database"}, "values": {"r²SCAN_gap_without_the_coupling_eV": 5.35, "r²SCAN_gap_with_the_coupling_eV": 5.35, "valence_top_at": "near k = (0.31, 0, −0.15)", "conduction_bottom_at": "Γ", "valence_spin_splitting_meV": 0, "valence_spin_splitting_coefficient_α_eV_Å": 0, "conduction_spin_splitting_meV": 0, "conduction_spin_splitting_coefficient_α_eV_Å": 0}, "ground_state": {"method": "r²SCAN+rVV10", "program": "dft", "energy_above_hull_meV_per_atom": 283, "magnetic_order": "none"}, "notes_on_the_results": {"notes": ["Without the coupling, neither edge is a threefold level that lies clear of the other bands, so no split-off energy is given."]}, "run_times": {"this_property": ["r²SCAN single point (48 atoms, 24 k-points): 34 s on 4 vCPUs (Intel Xeon).", "r²SCAN single point (48 atoms, 120 k-points): 11 s on 16 vCPUs (AMD EPYC).", "r²SCAN single point with band energies, 3 runs (48 atoms, 24 k-points): from 7 s (bands at 20 k-points) to 12 s (bands at 77 k-points) on 16 vCPUs (AMD EPYC), summing to 27 s.", "r²SCAN+SOC single point with band energies (48 atoms, 24 k-points, with a search for the band edges over many further k-points): 17 s on 16 vCPUs (AMD EPYC).", "Together these used 17 vCPU-minutes."]}}